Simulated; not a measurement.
{"formula": "NaBaVF6", "space_group": "P312", "property": "effective masses", "method": {"name": "r²SCAN+U without spin–orbit coupling or phonons, as the bare bands' conductivity masses, averaged over each edge's carriers at 300 K", "program": "The DFT code and BoltzTraP2 26.3.1"}, "notes": ["A carrier's mass is the harmonic mean over directions.", "The distance to the next band is the least at one k-point, among the states within 0.1 eV of the edge.", "A density-of-states mass is that of one band with both spins which would hold as many carriers.", "The moments are held in their order, which a real crystal may have lost at 300 K. Another order, even of nearly the same energy, can halve or double a heavy mass.", "Values are capped at 50 mₑ. A heavier mass is only rough, and the interpolation's noise can make it far too light.", "These masses can depend strongly on the U, and with the same U two codes differed by a quarter in one of our tests. Real carriers in such a crystal may hop as small polarons, which are left out.", "The remaining notes are on the crystal's structure and ground state.", "In our tests on five chlorides and bromides, the gap in r²SCAN with a U was up to 1.5 eV too narrow. We have tested no fluoride, whose gap may be several eV too narrow.", "r²SCAN+U can choose the wrong magnetic order, or give one to a crystal that really has none."], "caution": "Some of these results are doubtful; see the notes after them.", "structure": {"cell": {"a": 5.607, "c": 5.421}, "sites": [["Na", "1a", 0, 0, 0], ["Ba", "1d", "1/3", "2/3", 0.5], ["V", "1e", "2/3", "1/3", 0], ["F", "6l", 0.3754, 0.0535, 0.7952]], "relaxed_in": "r²SCAN+U (U = 1 eV on V)", "starting_structure": "a calculated one from the Alexandria database"}, "values": {"electron_mass_mₑ": "over 50", "electron_masses_by_direction_mₑ": {"in the ab plane": "over 50", "along c": 39}, "electron_density_of_states_mass_mₑ": 15, "effective_density_of_conduction_states_at_300_K_per_cm3": 1.5e+21, "conduction_bottom_at": "Γ", "distance_to_the_next_conduction_band_of_its_spin_eV": 2.12, "distance_to_the_conduction_bottom_of_the_other_spin_eV": 1.24, "hole_mass_mₑ": "over 50", "hole_masses_by_direction_mₑ": {"in the ab plane": "over 50", "along c": "over 50"}, "hole_density_of_states_mass_mₑ": 27, "effective_density_of_valence_states_at_300_K_per_cm3": 3.5e+21, "valence_top_at": "M", "distance_to_the_next_valence_band_of_its_spin_eV": 0.0, "distance_to_the_valence_top_of_the_other_spin_eV": "over 3"}, "ground_state": {"method": "r²SCAN+U", "program": "dft", "energy_above_hull_meV_per_atom": 26, "magnetic_order": "ferromagnetic", "kind_of_order_is_decided_in_this_method": false}, "notes_on_the_results": {"notes": ["Electrons, whose edge lies at Γ: 130 mₑ in the ab plane and 39.1 along c, with a harmonic mean of 73. Their density-of-states mass, that of one band with both spins which would hold as many carriers as all their valleys do, is 15.1 mₑ. At the edge's own wavevector, the next band of its spin lies 2.34 eV higher. Among the states within 0.1 eV of the edge, that vertical distance falls to about 2.12 eV. The other spin's edge lies about 1.24 eV higher.", "Holes, whose edge lies at M: 75 mₑ in the ab plane and 52 along c, with a harmonic mean of 65. Their density-of-states mass, that of one band with both spins which would hold as many carriers as all their valleys do, is 27.1 mₑ. At the edge's own wavevector, the next band of its spin lies 0.08 eV lower. Among the states within 0.1 eV of the edge, that vertical distance falls to zero. The other spin's edge lies about 3.50 eV lower.", "The gap of these bands, 1.89 eV, is well under HSE06's, 3.72, but HSE06 can overstate the gaps of such compounds, so either may be the nearer.", "The remaining notes are on the crystal's structure and ground state.", "The crystal lies 26 meV per atom above another structure of this formula, one from the Materials Project in space group Pna2_1.", "The magnetic order is undecided, since the lowest states are too close to rank with confidence."], "on_the_method": {"known_error": "We have no test on magnets or on bands as narrow as its electrons' and holes', whose masses depend strongly on the functional and the U, and whose real carriers often hop as small polarons."}}, "run_times": {"this_property": ["r²SCAN+U single point with band energies, 4 runs (9 atoms, 384 k-points, spin-polarised): from 16 s (bands at 55 k-points) to 63 s (bands at 320 k-points) on 16 vCPUs (Intel Xeon), summing to 2.5 min.", "BoltzTraP2, band interpolation and Boltzmann transport (9 atoms, 3 bands, 80 irreducible k-points): 6 s on 4 vCPUs (AMD EPYC).", "Together these used 40 vCPU-minutes."]}}